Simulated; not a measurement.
{"formula": "Cd4ZnSe5", "space_group": "R3m", "property": "Seebeck coefficient against doping and temperature", "of": {"carriers": "holes"}, "method": {"name": "Boltzmann equation at a constant relaxation time, on HSE06's bands with spin–orbit coupling, as our own script fitted them to its levels and r²SCAN's", "program": "The DFT code and BoltzTraP2 26.3.1", "known_error": "In our tests on 16 doped crystals with gaps under 1 eV in r²SCAN, it missed 66 measured coefficients by 20 μV/K in the median, and nine in ten by under 70. Our checks add no k-points between the lines that a note describes, so a value can occasionally be off by several times what they show, above all where many bands cross near an edge, as in a supercell."}, "notes": ["Each mass is that of one parabolic band with as many holes and the same conductivity or Seebeck coefficient.", "The values without an axis are for grains of all orientations side by side.", "While one sign of carrier conducts, the coefficient depends on how the relaxation time changes with energy, and not on its length. The second set of values has scattering in proportion to the density of states, which in doped crystals missed measurements by more, nearly always falling short, and sometimes had the wrong sign.", "Doping only moves the Fermi level in the static crystal's bands, which is crude at 10²¹ per cm³. Phonon drag and polarons are left out, and whether the crystal can be so doped or so heated isn't calculated."], "caution": "The crystal's structure or ground state is in some doubt; see the notes after the results.", "structure": {"cell": {"a": 4.24, "c": 52.336}, "sites": [["Cd", "3a", 0, 0, 0], ["Cd", "3a", 0, 0, 0.1965], ["Cd", "3a", 0, 0, 0.4018], ["Cd", "3a", 0, 0, 0.5983], ["Zn", "3a", 0, 0, 0.7986], ["Se", "3a", 0, 0, 0.0503], ["Se", "3a", 0, 0, 0.2468], ["Se", "3a", 0, 0, 0.4523], ["Se", "3a", 0, 0, 0.6485], ["Se", "3a", 0, 0, 0.8452]], "relaxed_in": "r²SCAN+rVV10", "starting_structure": "a calculated one from the Alexandria database"}, "values": {"net_doping_per_cm3": [1e+18, 1e+19, 1e+20, 1e+21], "seebeck_coefficient_microvolt_per_K": {"300 K": [448, 261, 119, 44], "600 K": [578, 382, 204, 87], "900 K": [654, 457, 269, 125]}, "seebeck_coefficient_with_scattering_by_density_of_states_microvolt_per_K": {"300 K": [355, 171, 62, 19], "600 K": [482, 288, 124, 37], "900 K": [555, 360, 179, 60]}, "seebeck_coefficient_by_axis_microvolt_per_K": {"a": {"300 K": [443, 255, 112, 42], "600 K": [571, 376, 199, 85], "900 K": [649, 452, 265, 123]}, "c": {"300 K": [498, 311, 155, 49], "600 K": [616, 419, 228, 96], "900 K": [679, 481, 288, 132]}}, "conductivity_over_relaxation_time_1e18_per_ohm_m_s": {"300 K": [0.04, 0.38, 3.0, 23], "600 K": [0.031, 0.3, 2.8, 23], "900 K": [0.027, 0.27, 2.6, 23]}, "conductivity_over_relaxation_time_by_axis_1e18_per_ohm_m_s": {"a": {"300 K": [0.054, 0.51, 3.9, 29], "600 K": [0.039, 0.39, 3.5, 28], "900 K": [0.034, 0.34, 3.2, 28]}, "c": {"300 K": [0.012, 0.12, 1.3, 13], "600 K": [0.013, 0.13, 1.4, 13], "900 K": [0.014, 0.14, 1.4, 14]}}, "undoped_seebeck_coefficient_microvolt_per_K": {"900 K": -634}, "undoped_seebeck_coefficient_with_scattering_by_density_of_states_microvolt_per_K": {"900 K": -813}, "undoped_seebeck_coefficient_by_axis_microvolt_per_K": {"a": {"900 K": -582}, "c": {"900 K": -748}}, "undoped_conductivity_over_relaxation_time_1e18_per_ohm_m_s": {"900 K": 0.00054}, "undoped_conductivity_over_relaxation_time_by_axis_1e18_per_ohm_m_s": {"a": {"900 K": 0.00056}, "c": {"900 K": 0.00051}}, "undoped_carriers_of_each_sign_per_cm3": {"900 K": 2400000000000000.0}, "fermi_level_below_the_valence_band_top_eV": {"300 K": [-0.07, 0.0, 0.09, 0.3], "600 K": [-0.21, -0.09, 0.05, 0.29], "900 K": [-0.38, -0.2, 0.0, 0.27]}, "conductivity_mass_in_electron_masses": {"300 K": [0.71, 0.75, 0.93, 1.2], "600 K": [0.92, 0.93, 1.0, 1.2], "900 K": [1.0, 1.0, 1.1, 1.2]}, "seebeck_mass_in_electron_masses": {"300 K": [0.7, 0.74, 0.96, 1.5], "600 K": [0.96, 0.97, 1.1, 1.5], "900 K": [1.2, 1.2, 1.2, 1.6]}, "highest_power_factor_over_relaxation_time_1e10_W_per_m_K2_s": {"300 K": 4.4, "600 K": 17, "900 K": 36}, "doping_at_that_power_factor_per_cm3": {"300 K": 9e+20, "600 K": 1e+21, "900 K": 1e+21}, "seebeck_coefficient_at_that_power_factor_microvolt_per_K": {"300 K": 45, "600 K": 87, "900 K": 125}, "with_a_coefficient_of_at_least_100_microvolt_per_K": {"highest_power_factor_over_relaxation_time_1e10_W_per_m_K2_s": {"300 K": 4.3, "600 K": 16}, "doping_at_that_power_factor_per_cm3": {"300 K": 1e+20, "600 K": 7e+20}, "seebeck_coefficient_at_that_power_factor_microvolt_per_K": {"300 K": 102, "600 K": 100}}, "gap_of_these_bands_eV": 1.45}, "ground_state": {"method": "r²SCAN+rVV10", "program": "dft", "energy_above_hull_meV_per_atom": 18, "magnetic_order": "none"}, "notes_on_the_results": {"notes": ["The bands are r²SCAN's, corrected by a fit to HSE06's own levels at 34 k-points. Near the edges the fit misses a point that is left out of it by about 2 meV, on average.", "The bands have a gap of 1.45 eV, against a gap of 0.99 eV in r²SCAN with spin–orbit coupling.", "The sums count the calculated bands' states within 1.2 eV of the band edges, with BoltzTraP2's limit on the Fermi function's argument (fd._FD_XMAX) set to 60. For the second set, our script finds the mean squared velocity at each energy in bins of 0.005 meV, on up to eight randomly shifted k-meshes.", "BoltzTraP2 interpolated the bands from 379 k-points that symmetry leaves distinct, and misses further points near the edges by about 1 meV. The crystal's lattice planes lie up to 17.4 Å apart, so each k-point near a band edge was put on a line of 16 across the zone, at right angles to those planes. As a check, the sums were repeated with lines of half as many, and with a Fourier series that is smoother from one line to the next, each time with other random shifts. That changes the given tables of Seebeck coefficients and conductivities by 4% or less, with a coefficient's size taken as at least 86 μV/K and at most 500.", "The undoped values hang on the gap, and the coefficient above all on the assumption that electrons and holes have the same relaxation time. At 900 K they hold only for a perfect crystal, since a real one's defects can outnumber so few carriers. At 300 and 600 K so few carriers cross the gap that they aren't given.", "The highest power factor is sought among the dopings of 10¹⁷ to 10²¹ per cm³ that give the coefficient the carriers' own sign, and leave the Fermi level within 0.5 eV of the gap. At 600 and 900 K it is still rising at one of those limits. At 300 and 600 K its coefficient is under 100 μV/K in size, so the carriers' own conduction of heat would leave a poor thermoelectric.", "The remaining notes are on the crystal's structure and ground state.", "At its size, the gap in r²SCAN+rVV10 is typically 20 to 40% too narrow, by our tests, and can be under half the real one."]}, "run_times": {"this_property": ["r²SCAN single point, 2 runs (10 atoms): 15 s (49 k-points) and 31 s (169 k-points) on 4 vCPUs (AMD EPYC).", "r²SCAN single point with band energies, 2 runs (10 atoms, 49 k-points): 15 s (bands at 3 k-points) and 25 s (bands at 28 k-points) on 4 vCPUs (AMD EPYC).", "r²SCAN+SOC single point with band energies, 9 runs (10 atoms, 49 k-points): from 12 s (bands at 4 k-points) to 64 s (bands at 80 k-points) on 16 vCPUs, summing to 5.5 min.", "r²SCAN+SOC single point with band energies (10 atoms, 49 k-points, bands at 1 k-point): 52 s on 4 vCPUs (AMD EPYC).", "Gaussian-process model of a hybrid's correction to the bands, 3 runs: 1 to 2 s each on 4 vCPUs (AMD EPYC), summing to 4 s.", "HSE06+SOC single point with band energies, 3 runs (10 atoms, 16 k-points, light settings): from 1.9 min (bands at 9 k-points) to 2.6 min (bands at 12 k-points) on 32 vCPUs (AMD EPYC), summing to 6.8 min.", "BoltzTraP2, band interpolation and Boltzmann transport, 3 runs (10 atoms, 26 bands): from 41 s to 49 s (both of those: 379 irreducible k-points) on 4 vCPUs (AMD EPYC), summing to 2.2 min.", "Together these used 5.4 vCPU-hours."]}}